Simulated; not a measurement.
{"formula": "Rb3Ho(AsO4)2", "space_group": "P-3m1", "property": "band gap", "method": {"name": "HSE06, without phonons or spin–orbit coupling", "program": "our DFT code", "known_error": "In our tests on crystals other than halides to which it gave 4 to 6 eV, HSE06 missed 14 measured band gaps by 0.4 eV on average, nearly always too narrow, and 28 edges of absorption by as much, either way."}, "notes": ["Real 4f levels can lie within the gap, and absorb light below it.", "The remaining notes are on the crystal's structure and ground state.", "Ho is calculated as trivalent, with its 4f electrons held in the core, so their moment and levels are left out. Its PAW file is pslibrary's, regenerated with an added f projector that was set by agreement with VASP."], "structure": {"cell": {"a": 5.904, "c": 7.957}, "sites": [["Rb", "1a", 0, 0, 0], ["Rb", "2d", "1/3", "2/3", 0.2844], ["Ho", "1b", 0, 0, 0.5], ["As", "2d", "1/3", "2/3", 0.7395], ["O", "2d", "1/3", "2/3", 0.9468], ["O", "6i", 0.1779, 0.8221, 0.6619]], "relaxed_in": "r²SCAN", "starting_structure": "a calculated one from the Alexandria database"}, "values": {"band_gap_eV": 5.72, "gap_type": "indirect", "valence_top_at": "K", "conduction_bottom_at": "Γ", "least_direct_gap_eV": 5.85, "least_direct_gap_at": "Γ"}, "ground_state": {"method": "r²SCAN", "program": "our DFT code", "energy_above_hull_meV_per_atom": 0, "band_gap_eV": 4.62, "magnetic_order_without_4f_moments": "none"}, "run_times": {"this_property": ["Our DFT code, HSE06 single point with band energies (14 atoms, 36 k-points, bands at 3 k-points): 38 s on 16 vCPUs (Intel Xeon)."]}}